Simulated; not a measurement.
{"formula": "K2BeS2", "space_group": "Ibam", "property": "spin–orbit splittings at the band edges", "method": {"name": "r²SCAN with spin–orbit coupling", "program": "dft", "known_error": "In our tests on 11 semiconductors with no atom heavier than tellurium, r²SCAN's split-off energies were typically 5% under the measured ones (in Carrier and Wei, arXiv:cond-mat/0403409), while its gaps are usually too narrow, and its spin splittings have had only one test against measurement (Sakano et al., arXiv:1205.3005)."}, "notes": ["The bands, and so the gap, were made self-consistent with spin–orbit coupling, with no atom moved.", "The crystal has an inversion, which with time reversal keeps every level twofold, so no band's spins are split.", "Coordinates of k are in the reciprocal axes of the conventional cell.", "The remaining notes are on the crystal's structure and ground state.", "The gap in r²SCAN is typically 20 to 30% too narrow, by our tests."], "structure": {"cell": {"a": 6.559, "b": 12.436, "c": 5.769}, "sites": [["K", "8j", 0.1683, 0.3538, 0], ["Be", "4a", 0, 0, 0.25], ["S", "8j", 0.1701, 0.0943, 0]], "relaxed_in": "r²SCAN", "starting_structure": "a calculated one, made by putting other elements into a structure from the Materials Project or the Crystallography Open Database and relaxing it with the learned potential PET-OMat"}, "values": {"r²SCAN_gap_without_the_coupling_eV": 3.84, "r²SCAN_gap_with_the_coupling_eV": 3.84, "valence_top_at": "zone-boundary point k = (0, 1, 0)", "conduction_bottom_at": "Γ", "valence_spin_splitting_meV": 0, "valence_spin_splitting_coefficient_α_eV_Å": 0, "conduction_spin_splitting_meV": 0, "conduction_spin_splitting_coefficient_α_eV_Å": 0}, "ground_state": {"method": "r²SCAN", "program": "dft", "energy_above_hull_meV_per_atom": 0, "magnetic_order": "none"}, "notes_on_the_results": {"notes": ["Without the coupling, neither edge is a threefold level that lies clear of the other bands, so no split-off energy is given."]}, "run_times": {"this_property": ["r²SCAN+SOC single point with band energies (10 atoms, 48 k-points, with a search for the band edges over many further k-points): 16 s on 16 vCPUs (Intel Xeon)."]}}